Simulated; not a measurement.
{"series": "Cd on C in 4H-SiC", "what_changes": "the dopant's concentration, and with it the shape of its ordered array", "about": "These values are gathered from the members' own records, and the series may have further members that aren't given here. A pair of members is compared in the methods that have both. The methods disagree on it if two put it in opposite orders, each by more than any stated margin, and it's otherwise too close to tell if one is within that margin. Signs are counted likewise. A percentage is null where the mean size is within the margin. Agreement between methods doesn't show that they're right.", "quantities": [{"quantity": "free electrons for each dopant, with holes negative", "methods_and_checks": ["Plane-wave PAW calculations in VASP 6.6.1 (our patched build) of ordered supercells with the undoped lattice, on r²SCAN's structures (with rVV10 in a layered host), with no spin–orbit coupling. Our own script unfolds their bands onto the host's."], "members": [{"member": "1.56% of the C sites (7.6×10²⁰ cm⁻³)", "note": "It takes the site C 2b, beside 4 Si (hexagonal). In HSE06, r²SCAN, TASK and LAK it has a moment. In HSE06, r²SCAN, TASK and LAK other states lie between the host's edges, so the cell's own gap is narrower.", "HSE06": 0.0, "r²SCAN": 0.0, "TASK": 0.0, "LAK": 0.0}, {"member": "2.78% of the C sites (1.3×10²¹ cm⁻³)", "note": "It takes the site C 2b, beside 4 Si (hexagonal). Another site or form lies close, and the other methods might prefer it. ", "HSE06": 0.0, "r²SCAN": 0.0, "TASK": 0.0, "LAK": 0.0}, {"member": "6.25% of the C sites (3.0×10²¹ cm⁻³)", "note": "It takes the site C 2b, beside 4 Si (hexagonal). The dopant's neighbours lie only 2.39 Å from the next dopant's, so this structure and its levels may be peculiar to this array. Another site or form lies close, and the other methods might prefer it. In HSE06, r²SCAN, TASK and LAK a band edge isn't well defined.", "HSE06": 0.0, "r²SCAN": 0.0, "TASK": 0.0, "LAK": 0.0}], "agreement": {"margin": 0.15, "all methods": {"on_each_member's_sign": {"agree": 0, "disagree": 0, "too_close_to_tell": 3}, "on_each_pair's_order": {"agree": 0, "disagree": 0, "too_close_to_tell": 3}}, "r²SCAN against HSE06": {"on_each_member's_sign": {"agree": 0, "disagree": 0, "too_close_to_tell": 3}, "on_each_pair's_order": {"agree": 0, "disagree": 0, "too_close_to_tell": 3}, "mean_difference": 0.0, "mean_absolute_difference_as_percent_of_the_mean_size": null, "mean_absolute_difference_in_changes_between_members_as_percent_of_their_mean_size": null}, "TASK against HSE06": {"on_each_member's_sign": {"agree": 0, "disagree": 0, "too_close_to_tell": 3}, "on_each_pair's_order": {"agree": 0, "disagree": 0, "too_close_to_tell": 3}, "mean_difference": 0.0, "mean_absolute_difference_as_percent_of_the_mean_size": null, "mean_absolute_difference_in_changes_between_members_as_percent_of_their_mean_size": null}, "LAK against HSE06": {"on_each_member's_sign": {"agree": 0, "disagree": 0, "too_close_to_tell": 3}, "on_each_pair's_order": {"agree": 0, "disagree": 0, "too_close_to_tell": 3}, "mean_difference": 0.0, "mean_absolute_difference_as_percent_of_the_mean_size": null, "mean_absolute_difference_in_changes_between_members_as_percent_of_their_mean_size": null}}}, {"quantity": "the gap between the cell's own filled and empty bands, at the undoped lattice, in eV", "methods_and_checks": ["Plane-wave PAW calculations in VASP 6.6.1 (our patched build) of ordered supercells with the undoped lattice, on r²SCAN's structures (with rVV10 in a layered host), with no spin–orbit coupling. Our own script unfolds their bands onto the host's. It's over the k-points that were run, and counts the dopant's own bands. It's negative where they overlap, and isn't given where the carriers are clearly free or a band is partly filled."], "members": [{"member": "1.56% of the C sites (7.6×10²⁰ cm⁻³)", "note": "It takes the site C 2b, beside 4 Si (hexagonal). In HSE06, r²SCAN, TASK and LAK it has a moment. In HSE06, r²SCAN, TASK and LAK other states lie between the host's edges, so the cell's own gap is narrower.", "HSE06": 0.683, "r²SCAN": 0.298, "TASK": 0.428, "LAK": 0.519}, {"member": "2.78% of the C sites (1.3×10²¹ cm⁻³)", "note": "It takes the site C 2b, beside 4 Si (hexagonal). Another site or form lies close, and the other methods might prefer it. "}, {"member": "6.25% of the C sites (3.0×10²¹ cm⁻³)", "note": "It takes the site C 2b, beside 4 Si (hexagonal). The dopant's neighbours lie only 2.39 Å from the next dopant's, so this structure and its levels may be peculiar to this array. Another site or form lies close, and the other methods might prefer it. In HSE06, r²SCAN, TASK and LAK a band edge isn't well defined.", "HSE06": 0.381, "r²SCAN": 0.078, "TASK": 0.159, "LAK": 0.176}], "agreement": {"margin": 0.01, "all methods": {"on_each_member's_sign": {"agree": 2, "disagree": 0}, "on_each_pair's_order": {"agree": 1, "disagree": 0}}, "r²SCAN against HSE06": {"on_each_member's_sign": {"agree": 2, "disagree": 0}, "on_each_pair's_order": {"agree": 1, "disagree": 0}, "mean_difference": -0.344, "mean_absolute_difference_as_percent_of_the_mean_size": 64.7, "mean_absolute_difference_in_changes_between_members_as_percent_of_their_mean_size": 27.2}, "TASK against HSE06": {"on_each_member's_sign": {"agree": 2, "disagree": 0}, "on_each_pair's_order": {"agree": 1, "disagree": 0}, "mean_difference": -0.239, "mean_absolute_difference_as_percent_of_the_mean_size": 44.8, "mean_absolute_difference_in_changes_between_members_as_percent_of_their_mean_size": 10.9}, "LAK against HSE06": {"on_each_member's_sign": {"agree": 2, "disagree": 0}, "on_each_pair's_order": {"agree": 1, "disagree": 0}, "mean_difference": -0.185, "mean_absolute_difference_as_percent_of_the_mean_size": 34.7, "mean_absolute_difference_in_changes_between_members_as_percent_of_their_mean_size": 13.6}}}, {"quantity": "the change in the gap between the host's band edges, at the undoped lattice, in eV", "methods_and_checks": ["Plane-wave PAW calculations in VASP 6.6.1 (our patched build) of ordered supercells with the undoped lattice, on r²SCAN's structures (with rVV10 in a layered host), with no spin–orbit coupling. Our own script unfolds their bands onto the host's. None of these functionals has the carriers' dynamical screening, which narrows a real doped crystal's gap, and only the hybrid has part of their exchange. The gap's narrowing by carriers missed our check: for Si in β-Ga₂O₃ and Zn in GaAs, HSE06 gave only about 12% of that inferred from measurements, and the meta-GGAs about 5%. For 11 isovalent dopants in tetrahedral hosts and In₂O₃, HSE06's change of gap, with the lattice free, always had the measured sign, and a median error of 0.02 eV, or 18% (15 to 34% in the meta-GGAs). It missed our check on the differences between one host's dopants. The array's shape matters. For 147 dopants in two shapes of cell, scaled to one concentration, r²SCAN's change of gap differed by a median of 0.012 eV (28% of it), and for one in ten by over 0.04 eV, or more than its own size. The edges are the host's own, at Γ and at M, and each is the mean of any states that the dopant splits, at one k-point of the cell. Its own states, a split-off one or another valley may lie further into the gap."], "members": [{"member": "1.56% of the C sites (7.6×10²⁰ cm⁻³)", "note": "It takes the site C 2b, beside 4 Si (hexagonal). In HSE06, r²SCAN, TASK and LAK it has a moment. In HSE06, r²SCAN, TASK and LAK other states lie between the host's edges, so the cell's own gap is narrower.", "HSE06": 0.157, "r²SCAN": 0.158, "TASK": 0.154, "LAK": 0.134}, {"member": "2.78% of the C sites (1.3×10²¹ cm⁻³)", "note": "It takes the site C 2b, beside 4 Si (hexagonal). Another site or form lies close, and the other methods might prefer it. ", "HSE06": 0.265, "r²SCAN": 0.268, "TASK": 0.25, "LAK": 0.208}, {"member": "6.25% of the C sites (3.0×10²¹ cm⁻³)", "note": "It takes the site C 2b, beside 4 Si (hexagonal). The dopant's neighbours lie only 2.39 Å from the next dopant's, so this structure and its levels may be peculiar to this array. Another site or form lies close, and the other methods might prefer it. In HSE06, r²SCAN, TASK and LAK a band edge isn't well defined."}], "agreement": {"margin": 0.01, "all methods": {"on_each_member's_sign": {"agree": 2, "disagree": 0}, "on_each_pair's_order": {"agree": 1, "disagree": 0}}, "r²SCAN against HSE06": {"on_each_member's_sign": {"agree": 2, "disagree": 0}, "on_each_pair's_order": {"agree": 1, "disagree": 0}, "mean_difference": 0.002, "mean_absolute_difference_as_percent_of_the_mean_size": 0.9, "mean_absolute_difference_in_changes_between_members_as_percent_of_their_mean_size": 1.9}, "TASK against HSE06": {"on_each_member's_sign": {"agree": 2, "disagree": 0}, "on_each_pair's_order": {"agree": 1, "disagree": 0}, "mean_difference": -0.009, "mean_absolute_difference_as_percent_of_the_mean_size": 4.3, "mean_absolute_difference_in_changes_between_members_as_percent_of_their_mean_size": 11.1}, "LAK against HSE06": {"on_each_member's_sign": {"agree": 2, "disagree": 0}, "on_each_pair's_order": {"agree": 1, "disagree": 0}, "mean_difference": -0.04, "mean_absolute_difference_as_percent_of_the_mean_size": 19.0, "mean_absolute_difference_in_changes_between_members_as_percent_of_their_mean_size": 31.5}}}, {"quantity": "the change in the gap once the lattice is free, in eV", "methods_and_checks": ["Plane-wave PAW calculations in VASP 6.6.1 (our patched build) of ordered supercells with the undoped lattice, on r²SCAN's structures (with rVV10 in a layered host), with no spin–orbit coupling. Our own script unfolds their bands onto the host's. None of these functionals has the carriers' dynamical screening, which narrows a real doped crystal's gap, and only the hybrid has part of their exchange. The gap's narrowing by carriers missed our check: for Si in β-Ga₂O₃ and Zn in GaAs, HSE06 gave only about 12% of that inferred from measurements, and the meta-GGAs about 5%. For 11 isovalent dopants in tetrahedral hosts and In₂O₃, HSE06's change of gap, with the lattice free, always had the measured sign, and a median error of 0.02 eV, or 18% (15 to 34% in the meta-GGAs). It missed our check on the differences between one host's dopants. The array's shape matters. For 147 dopants in two shapes of cell, scaled to one concentration, r²SCAN's change of gap differed by a median of 0.012 eV (28% of it), and for one in ten by over 0.04 eV, or more than its own size. The edges are the host's own, at Γ and at M, and each is the mean of any states that the dopant splits, at one k-point of the cell. Its own states, a split-off one or another valley may lie further into the gap. To that is added the undoped host's change of gap, in r²SCAN, under the strain that would free the doped cell."], "members": [{"member": "1.56% of the C sites (7.6×10²⁰ cm⁻³)", "note": "It takes the site C 2b, beside 4 Si (hexagonal). In HSE06, r²SCAN, TASK and LAK it has a moment. In HSE06, r²SCAN, TASK and LAK other states lie between the host's edges, so the cell's own gap is narrower.", "HSE06": 0.133, "r²SCAN": 0.134, "TASK": 0.13, "LAK": 0.11}, {"member": "2.78% of the C sites (1.3×10²¹ cm⁻³)", "note": "It takes the site C 2b, beside 4 Si (hexagonal). Another site or form lies close, and the other methods might prefer it. ", "HSE06": 0.214, "r²SCAN": 0.217, "TASK": 0.199, "LAK": 0.157}, {"member": "6.25% of the C sites (3.0×10²¹ cm⁻³)", "note": "It takes the site C 2b, beside 4 Si (hexagonal). The dopant's neighbours lie only 2.39 Å from the next dopant's, so this structure and its levels may be peculiar to this array. Another site or form lies close, and the other methods might prefer it. In HSE06, r²SCAN, TASK and LAK a band edge isn't well defined."}], "agreement": {"margin": 0.01, "all methods": {"on_each_member's_sign": {"agree": 2, "disagree": 0}, "on_each_pair's_order": {"agree": 1, "disagree": 0}}, "r²SCAN against HSE06": {"on_each_member's_sign": {"agree": 2, "disagree": 0}, "on_each_pair's_order": {"agree": 1, "disagree": 0}, "mean_difference": 0.002, "mean_absolute_difference_as_percent_of_the_mean_size": 1.2, "mean_absolute_difference_in_changes_between_members_as_percent_of_their_mean_size": 2.5}, "TASK against HSE06": {"on_each_member's_sign": {"agree": 2, "disagree": 0}, "on_each_pair's_order": {"agree": 1, "disagree": 0}, "mean_difference": -0.009, "mean_absolute_difference_as_percent_of_the_mean_size": 5.2, "mean_absolute_difference_in_changes_between_members_as_percent_of_their_mean_size": 14.8}, "LAK against HSE06": {"on_each_member's_sign": {"agree": 2, "disagree": 0}, "on_each_pair's_order": {"agree": 1, "disagree": 0}, "mean_difference": -0.04, "mean_absolute_difference_as_percent_of_the_mean_size": 23.1, "mean_absolute_difference_in_changes_between_members_as_percent_of_their_mean_size": 42.0}}}, {"quantity": "the lattice's mean linear strain over the dopants' density, in Å³", "methods_and_checks": ["r²SCAN in VASP 6.6.1 (our patched build): the stress of an ordered supercell, relaxed at the undoped lattice, over the host's stiffness. Against measured lattices, for 17 dopants in Si, Ge, diamond, GaAs, GaSb and two oxides, the median error in the strain over the dopants' density was 0.25 Å³, or 9%, with every sign right, which passed our check. In those oxides, Nb's in SrTiO₃ was 1% too large, and Sn's in In₂O₃ 37% too small. It has no layered host."], "members": [{"member": "1.56% of the C sites (7.6×10²⁰ cm⁻³)", "note": "It takes the site C 2b, beside 4 Si (hexagonal). In HSE06, r²SCAN, TASK and LAK it has a moment. In HSE06, r²SCAN, TASK and LAK other states lie between the host's edges, so the cell's own gap is narrower.", "r²SCAN": 6.81}, {"member": "2.78% of the C sites (1.3×10²¹ cm⁻³)", "note": "It takes the site C 2b, beside 4 Si (hexagonal). Another site or form lies close, and the other methods might prefer it. ", "r²SCAN": 6.74}, {"member": "6.25% of the C sites (3.0×10²¹ cm⁻³)", "note": "It takes the site C 2b, beside 4 Si (hexagonal). The dopant's neighbours lie only 2.39 Å from the next dopant's, so this structure and its levels may be peculiar to this array. Another site or form lies close, and the other methods might prefer it. In HSE06, r²SCAN, TASK and LAK a band edge isn't well defined.", "r²SCAN": 6.49}]}]}